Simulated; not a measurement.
{"material": "amorphous SiO₂/largely crystalline HfO₂ with an oxide layer of 75% Al and 25% Ho", "family": "dipole layers between amorphous silica and largely crystalline hafnia", "design": {"dopant": "Al", "codopant": "Ho", "share": 25}, "added_cations_1e14_per_cm2": {"Al": 5.44, "Ho": 1.81}, "method": "Learned potentials made this structure. NEP89 quenched the two films, and PET-MAD relaxed them, and then, with every mass set to 25 u, melted the middle of the stack at 5000 K, held it at 3200 K for 4.5 ps, cooled it to 1400 K in 9 ps and then to 100 K, and relaxed it. r²SCAN in our DFT code at 500 eV (PAW, Γ point, dipole correction) then relaxed it for up to 12 steps, towards 0.12 eV/Å. Atoms tagged 0 stayed where the potentials put them, and those tagged 2 moved as one body. The undoped stacks' and crystalline oxides' values were calculated beforehand in our DFT code, with the same PAW files. A threshold shift is the vacuum step of a blank, which is the same stack with a layer of HfO₂, less this stack's. The learned potential is poor for open 4f shells, so it melted Y in place of Ho, and only the DFT relaxation tells the two apart. There Ho is trivalent, with its 4f electrons held in the core, so their levels are left out of the gap.", "check_against_measurements": "This method missed its check: for six elements, differences between mean shifts were 0.32 V off, where 0.25 was allowed and predicting no change gives 0.44. That supports a large change's direction, and not its size. The other quantities are unchecked. Measured with Al alone, in other stacks: +40 mV for each 10¹⁴/cm² (Suarez-Segovia et al., IEEE Electron Device Letters), and +0.12 V for 0.56 nm of its oxide (Zheng et al., IEEE Transactions on Electron Devices, 2022). No measured shift was compared for Ho.", "limits": "There is no silicon channel, gate metal or fixed charge, and the layer was put at the interface by hand. The potentials have no explicit long-range electrostatics. PET-MAD's energies favour large dipoles more than r²SCAN's do, so it probably exaggerates differences between layers. The slab's free faces can set its gap. The melt's height is fixed by an assumed volume for each oxide, which the added thickness mostly repeats.", "note": "This is one small glass. Its step scatters from glass to glass by 0.6 to 1.2 V, depending on the layer, so only the mean of many is a prediction. A state's shares are as our DFT code divides it among the atoms, and another division would give other shares.", "caution": "Some of these results are doubtful; see the notes after them.", "zero_of_the_shifts": "The blank only adds HfO₂ to HfO₂, which should shift nothing, yet its vacuum step lies 0.26 ± 0.05 V from that of the stack with no layer, for an unknown cause. So the zero of these shifts is unsure by about that much, and those from the blank were mostly more negative than the measured ones.", "threshold_shift_of_all_cells_V": {"mean": 0.084, "standard_error": 0.072, "cells": 127, "mean_from_the_stack_with_no_layer": 0.348}, "r2SCAN": {"vacuum_step_hafnia_less_silica_eV": -0.963, "slab_gap_eV": 4.26, "highest_filled_state_shares": {"Si": 0.01, "O": 0.94, "Hf": 0.04, "Al": 0.01, "Ho": 0.01}, "lowest_empty_state_shares": {"Si": 0.0, "O": 0.39, "Hf": 0.6, "Al": 0.0, "Ho": 0.0}, "threshold_shift_V": -0.95, "largest_force_left_eV_per_angstrom": 0.051, "dopants": {"Al": {"effective_coordination_number": 4.22, "oxygen_bond_angstrom": 1.812, "share_of_its_oxygens_on_Si": 0.52, "share_of_its_oxygens_on_Hf": 0.56}, "Ho": {"effective_coordination_number": 5.7, "oxygen_bond_angstrom": 2.264, "share_of_its_oxygens_on_Si": 0.42, "share_of_its_oxygens_on_Hf": 0.58}}, "Si_O_Si_bridges": 41, "oxygens_on_one_Si": 14, "O_O_bonds": 0}, "structure_from_the_learned_potentials": {"cell_angstrom": [10.5, 10.5, 29.0], "elements": "Si Si O O O O Si Si O Si Si Si O O Si O O O O O Si Si Si O Si Si O O Si Si O Si O O O O O Si Si O O O O O O O O O O O Si O Si O O O Si O O O Si O O O O O O O O Si Si O O O O O O O O Hf Hf O Hf Hf O O Hf O O Hf Hf O O O Hf O O O O O O O Hf O O Hf Hf Hf Hf O O Hf Hf O O O Hf Hf O O O O O O Hf O O Hf Hf O O O O Hf O O Hf O O O Hf O Hf O Al Al Al O O Al O Al O Ho O O O O Al O O Ho O O", "tags": "01010001011101111101010101100000111011110001101110110101101000011001101012222211222222211221121212121111111222211221222111212212121221111122111111111111111111111111", "positions_angstrom": [[0.085, 1.847, 6.453], [1.051, 8.164, 9.517], [5.733, 1.923, 9.116], [1.345, 3.025, 11.768], [9.48, 2.924, 5.822], [9.494, 8.159, 6.393], [8.336, 3.964, 6.449], [0.397, 8.676, 14.13], [6.788, 7.422, 6.163], [2.88, 2.481, 11.529], [6.781, 1.298, 10.102], [2.279, 9.789, 12.027], [6.843, 3.628, 5.874], [5.255, 7.649, 14.784], [5.384, 6.137, 15.375], [4.639, 5.0, 14.388], [6.26, 8.174, 11.866], [2.966, 9.618, 15.14], [8.656, 5.58, 6.344], [1.032, 7.21, 13.87], [0.212, 9.227, 6.744], [10.364, 3.692, 11.702], [4.4, 2.756, 8.721], [9.08, 2.907, 12.36], [8.275, 7.118, 6.825], [8.696, 7.251, 9.927], [1.539, 9.091, 10.741], [4.267, 8.167, 5.382], [3.259, 9.254, 6.132], [3.869, 7.798, 8.5], [1.657, 8.867, 6.021], [5.261, 3.991, 6.135], [6.64, 10.185, 10.099], [5.034, 5.728, 11.56], [1.571, 4.874, 14.802], [4.216, 2.88, 5.51], [4.397, 5.738, 16.631], [6.283, 0.878, 12.975], [5.859, 6.894, 10.88], [3.503, 2.98, 10.066], [1.594, 2.156, 5.904], [10.28, 0.24, 6.257], [2.362, 7.375, 8.928], [4.947, 7.666, 9.741], [1.138, 9.776, 13.204], [8.092, 7.309, 8.445], [8.306, 1.692, 9.71], [3.889, 3.161, 12.609], [6.168, 1.7, 11.59], [3.715, 9.208, 7.702], [7.946, 3.212, 13.486], [8.64, 8.678, 10.713], [5.203, 6.975, 6.061], [7.442, 6.374, 10.567], [8.313, 3.641, 8.029], [7.546, 10.322, 12.516], [7.265, 9.263, 11.26], [0.012, 2.103, 8.055], [10.336, 7.068, 9.861], [4.516, 6.73, 7.501], [3.172, 1.799, 6.181], [5.078, 5.465, 5.435], [3.427, 1.845, 7.792], [10.454, 5.056, 12.65], [9.972, 3.7, 10.105], [3.462, 0.288, 5.624], [4.916, 3.97, 7.747], [3.53, 8.921, 12.522], [2.741, 0.844, 11.657], [9.313, 2.744, 8.923], [0.402, 5.733, 14.1], [0.502, 9.185, 8.362], [8.922, 1.489, 16.717], [4.358, 4.296, 21.806], [1.882, 2.541, 23.563], [4.69, 6.046, 23.617], [9.94, 2.539, 23.618], [1.882, 6.044, 23.564], [5.448, 4.543, 18.91], [4.421, 2.796, 18.421], [3.248, 9.543, 22.09], [7.13, 9.545, 23.562], [5.836, 7.792, 23.192], [0.584, 4.288, 23.193], [4.358, 0.794, 21.806], [1.83, 7.794, 21.605], [0.583, 7.79, 23.192], [0.895, 0.784, 16.878], [10.466, 8.966, 15.696], [0.586, 0.789, 23.193], [8.498, 9.542, 22.09], [10.302, 3.778, 16.783], [3.092, 0.855, 18.271], [9.61, 0.791, 21.805], [3.154, 4.069, 15.661], [7.081, 7.79, 21.605], [9.837, 1.008, 14.106], [1.882, 9.541, 23.563], [9.694, 0.785, 19.002], [7.132, 6.045, 23.565], [6.808, 4.184, 12.986], [2.879, 9.526, 19.993], [1.795, 4.39, 19.489], [8.67, 7.91, 17.596], [2.813, 4.082, 17.71], [7.444, 7.872, 19.269], [9.446, 2.724, 18.3], [3.247, 6.046, 22.09], [5.833, 0.792, 23.193], [4.69, 9.542, 23.617], [7.128, 2.541, 23.562], [2.937, 0.716, 16.197], [4.41, 9.279, 18.531], [9.941, 6.04, 23.615], [1.83, 4.293, 21.607], [0.664, 5.995, 19.26], [8.497, 2.539, 22.091], [8.498, 6.04, 22.09], [4.688, 2.546, 23.618], [8.465, 9.403, 20.075], [3.224, 2.757, 20.013], [9.342, 8.597, 13.544], [9.608, 4.288, 21.806], [8.076, 2.74, 19.901], [3.248, 2.545, 22.09], [7.08, 0.792, 21.606], [0.7, 2.696, 19.352], [5.833, 4.294, 23.194], [9.608, 9.894, 17.396], [7.078, 4.294, 21.607], [3.236, 5.938, 19.903], [1.83, 0.795, 21.605], [9.609, 7.791, 21.803], [1.692, 7.681, 19.458], [8.051, 4.241, 17.817], [7.94, 6.021, 19.91], [7.366, 0.609, 19.533], [5.613, 7.457, 18.517], [4.359, 7.794, 21.804], [9.94, 9.54, 23.617], [1.396, 0.64, 19.404], [7.735, 9.833, 15.236], [0.038, 2.142, 15.491], [5.884, 9.709, 19.752], [8.745, 10.226, 13.881], [4.395, 6.139, 18.426], [5.097, 4.448, 12.724], [2.092, 2.322, 15.177], [0.634, 9.273, 18.755], [8.723, 4.709, 16.194], [7.571, 10.126, 17.794], [4.265, 9.031, 14.108], [6.097, 1.756, 18.408], [6.556, 0.88, 16.272], [8.726, 3.521, 14.863], [3.152, 7.666, 18.114], [4.816, 10.18, 16.822], [7.092, 1.84, 14.006], [7.193, 4.429, 19.49], [5.244, 0.082, 13.86], [6.971, 5.836, 15.695], [8.19, 7.71, 15.44], [9.623, 5.952, 15.15], [4.396, 2.427, 16.33]]}, "structure_after_r2SCAN": {"cell_angstrom": [10.5, 10.5, 29.0], "elements": "Si Si O O O O Si Si O Si Si Si O O Si O O O O O Si Si Si O Si Si O O Si Si O Si O O O O O Si Si O O O O O O O O O O O Si O Si O O O Si O O O Si O O O O O O O O Si Si O O O O O O O O Hf Hf O Hf Hf O O Hf O O Hf Hf O O O Hf O O O O O O O Hf O O Hf Hf Hf Hf O O Hf Hf O O O Hf Hf O O O O O O Hf O O Hf Hf O O O O Hf O O Hf O O O Hf O Hf O Al Al Al O O Al O Al O Ho O O O O Al O O Ho O O", "tags": "01010001011101111101010101100000111011110001101110110101101000011001101012222211222222211221121212121111111222211221222111212212121221111122111111111111111111111111", "positions_angstrom": [[0.085, 1.847, 6.453], [1.078, 8.189, 9.52], [5.733, 1.923, 9.116], [1.413, 3.04, 11.728], [9.48, 2.924, 5.822], [9.494, 8.159, 6.393], [8.336, 3.964, 6.449], [0.571, 8.732, 14.029], [6.788, 7.422, 6.163], [2.956, 2.532, 11.512], [6.801, 1.314, 10.081], [2.423, 9.845, 11.953], [6.843, 3.628, 5.874], [5.432, 7.744, 14.685], [5.584, 6.236, 15.264], [4.823, 5.106, 14.284], [6.32, 8.215, 11.839], [3.128, 9.672, 15.072], [8.656, 5.58, 6.344], [1.204, 7.278, 13.711], [0.212, 9.227, 6.744], [10.455, 3.739, 11.627], [4.4, 2.756, 8.721], [9.177, 2.957, 12.282], [8.275, 7.118, 6.825], [8.732, 7.278, 9.915], [1.632, 9.136, 10.701], [4.267, 8.167, 5.382], [3.259, 9.254, 6.132], [3.869, 7.798, 8.5], [1.657, 8.867, 6.021], [5.261, 3.991, 6.135], [6.648, 10.206, 10.078], [5.076, 5.767, 11.491], [1.74, 4.932, 14.648], [4.216, 2.88, 5.51], [4.618, 5.833, 16.525], [6.414, 0.941, 12.943], [5.904, 6.945, 10.845], [3.542, 3.055, 10.056], [1.594, 2.156, 5.904], [10.28, 0.24, 6.257], [2.362, 7.375, 8.928], [4.977, 7.715, 9.718], [1.308, 9.859, 13.143], [8.092, 7.309, 8.445], [8.33, 1.69, 9.705], [3.964, 3.227, 12.588], [6.238, 1.752, 11.569], [3.715, 9.208, 7.702], [8.06, 3.29, 13.405], [8.682, 8.729, 10.655], [5.203, 6.975, 6.061], [7.491, 6.409, 10.575], [8.313, 3.641, 8.029], [7.65, 10.374, 12.459], [7.316, 9.305, 11.226], [0.012, 2.103, 8.055], [10.369, 7.091, 9.873], [4.516, 6.73, 7.501], [3.172, 1.799, 6.181], [5.078, 5.465, 5.435], [3.427, 1.845, 7.792], [10.572, 5.117, 12.543], [10.026, 3.731, 10.044], [3.462, 0.288, 5.624], [4.916, 3.97, 7.747], [3.687, 8.997, 12.443], [2.872, 0.897, 11.588], [9.313, 2.744, 8.923], [0.572, 5.806, 13.969], [0.502, 9.185, 8.362], [9.144, 1.605, 16.586], [4.598, 4.442, 21.653], [2.122, 2.686, 23.411], [4.931, 6.191, 23.465], [10.181, 2.684, 23.466], [2.122, 6.189, 23.412], [5.68, 4.68, 18.775], [4.654, 2.941, 18.251], [3.488, 9.688, 21.938], [7.371, 9.69, 23.41], [6.076, 7.937, 23.04], [0.824, 4.434, 23.04], [4.598, 0.939, 21.654], [2.07, 7.939, 21.452], [0.823, 7.935, 23.039], [1.104, 0.896, 16.734], [10.651, 9.016, 15.591], [0.827, 0.934, 23.041], [8.739, 9.687, 21.938], [10.508, 3.886, 16.625], [3.314, 0.986, 18.117], [9.851, 0.936, 21.653], [3.349, 4.152, 15.509], [7.321, 7.935, 21.452], [10.008, 1.098, 13.98], [2.122, 9.686, 23.411], [9.93, 0.922, 18.868], [7.372, 6.19, 23.412], [6.907, 4.222, 12.869], [3.115, 9.663, 19.84], [2.043, 4.524, 19.338], [8.87, 8.047, 17.475], [3.015, 4.187, 17.55], [7.656, 8.014, 19.161], [9.678, 2.85, 18.152], [3.487, 6.191, 21.938], [6.073, 0.937, 23.04], [4.93, 9.687, 23.465], [7.368, 2.686, 23.41], [3.159, 0.817, 16.053], [4.639, 9.417, 18.395], [10.181, 6.185, 23.463], [2.071, 4.438, 21.455], [0.918, 6.124, 19.103], [8.738, 2.684, 21.939], [8.738, 6.186, 21.938], [4.928, 2.691, 23.466], [8.7, 9.548, 19.924], [3.482, 2.894, 19.857], [9.514, 8.68, 13.441], [9.848, 4.433, 21.654], [8.303, 2.887, 19.748], [3.488, 2.69, 21.938], [7.32, 0.937, 21.454], [0.937, 2.834, 19.196], [6.073, 4.439, 23.041], [9.824, 10.013, 17.272], [7.318, 4.439, 21.455], [3.482, 6.077, 19.752], [2.071, 0.94, 21.453], [9.849, 7.936, 21.651], [1.93, 7.816, 19.303], [8.278, 4.384, 17.686], [8.176, 6.159, 19.767], [7.588, 0.753, 19.389], [5.844, 7.596, 18.379], [4.599, 7.939, 21.651], [10.181, 9.685, 23.465], [1.62, 0.78, 19.246], [7.952, 9.928, 15.152], [0.24, 2.243, 15.342], [6.116, 9.835, 19.614], [8.924, 10.312, 13.772], [4.637, 6.28, 18.29], [5.2, 4.491, 12.639], [2.3, 2.404, 15.037], [0.867, 9.402, 18.619], [8.927, 4.825, 16.064], [7.789, 10.272, 17.668], [4.42, 9.1, 14.034], [6.321, 1.894, 18.261], [6.775, 0.983, 16.165], [8.864, 3.633, 14.753], [3.388, 7.8, 17.962], [5.042, 10.305, 16.686], [7.246, 1.908, 13.946], [7.429, 4.572, 19.345], [5.376, 0.166, 13.839], [7.176, 5.956, 15.559], [8.41, 7.816, 15.364], [9.814, 6.06, 15.028], [4.618, 2.546, 16.168]]}, "notes_on_the_results": {"known_limit": "Where our DFT code holds a lanthanide's 4f shell in the core, it uses pslibrary's PAW files with an added f projector. That projector was set by agreement with VASP, so a repeat in VASP isn't wholly independent. "}, "run_times": ["melt and quench of 2 cells with the learned potential PET-MAD, 64 runs (164 atoms): 3,241 to 6,886 s each on 4 vCPUs (AMD EPYC, Intel Xeon).", "r²SCAN relaxation in our DFT code, 128 runs (164 atoms): 120 to 968 s each on 16 vCPUs (AMD EPYC, Intel Xeon).", "HSE06 single point in our DFT code, 4 runs (164 atoms): 566 to 756 s each on 16 vCPUs (AMD EPYC, Intel Xeon)."]}